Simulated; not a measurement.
{"formula": "La3YSc4O12", "space_group": "Pm", "property": "spin–orbit splittings at the band edges", "method": {"name": "r²SCAN with spin–orbit coupling", "program": "dft", "known_error": "In our tests on 11 semiconductors with no atom heavier than tellurium, r²SCAN's split-off energies were typically 5% under the measured ones (in Carrier and Wei, arXiv:cond-mat/0403409), while its gaps are usually too narrow, and its spin splittings have had only one test against measurement (Sakano et al., arXiv:1205.3005)."}, "notes": ["The bands, and so the gap, were made self-consistent with spin–orbit coupling, with no atom moved.", "The remaining notes are on the crystal's structure and ground state.", "The gap in r²SCAN is typically 20 to 30% too narrow, by our tests."], "structure": {"cell": {"a": 5.615, "b": 8.053, "c": 5.783, "beta": 90.09}, "sites": [["La", "1a", 0, 0, 0], ["La", "1a", 0.4758, 0, 0.4926], ["La", "1b", 0.4996, 0.5, 0.5888], ["Y", "1b", 0.9705, 0.5, 0.101], ["Sc", "2c", 0.4875, 0.2546, 0.0416], ["Sc", "2c", 0.9912, 0.2534, 0.5444], ["O", "1a", 0.5857, 0, 0.07], ["O", "1a", 0.8922, 0, 0.5778], ["O", "1b", 0.0897, 0.5, 0.4876], ["O", "1b", 0.3607, 0.5, 0.008], ["O", "2c", 0.1942, 0.1965, 0.2468], ["O", "2c", 0.2945, 0.2012, 0.7395], ["O", "2c", 0.6984, 0.308, 0.3333], ["O", "2c", 0.7962, 0.3144, 0.8484]], "relaxed_in": "r²SCAN", "starting_structure": "a calculated one from the Materials Project"}, "values": {"r²SCAN_gap_without_the_coupling_eV": 4.6, "r²SCAN_gap_with_the_coupling_eV": 4.58, "valence_top_at": "Γ", "conduction_bottom_at": "Γ", "valence_spin_splitting_meV": 0, "valence_spin_splitting_coefficient_α_eV_Å": 0.09, "conduction_spin_splitting_meV": 0, "conduction_spin_splitting_coefficient_α_eV_Å": "under 0.05"}, "ground_state": {"method": "r²SCAN", "program": "dft", "energy_above_hull_meV_per_atom": 13, "magnetic_order": "none"}, "notes_on_the_results": {"notes": ["Without the coupling, neither edge is a threefold level that lies clear of the other bands, so no split-off energy is given.", "Spins at the valence edge: the band's two branches lie within 1 meV of each other. Near Γ they part by 2αk, with a linear coefficient α of 0.09 eV Å along [0 1 0] and next to nothing across it. The spins keep mostly to one axis, roughly along [3 0 1]. Their component along it makes up 100% of their squared length, with each direction of k weighted by its splitting squared. Rashba's pattern makes up 49% of the spins' squared length, with the same weights.", "Spins at the conduction edge: the band's two branches lie within 1 meV of each other. Near Γ they have no splitting that is linear in k, or one with a coefficient under 0.05 eV Å. The fit gives about 0.007, which is too small to be resolved here."]}, "run_times": {"this_property": ["r²SCAN+SOC single point with band energies (20 atoms, 36 k-points, with a search for the band edges over many further k-points): 81 s on 16 vCPUs (AMD EPYC)."]}}